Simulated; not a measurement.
{"fragment": "Al(C2H5)(acac)", "formula": "AlC7H12O2", "abbreviations": {"acac": "acetylacetonate, C5H7O2"}, "face": "NiAl(100)", "about": "Part of a network of reactions for the thermal atomic layer deposition of NiAl on itself. The slab was cut from the crystal at rev-vdW-DF2's lattice (a = 2.881 Å), and is 8.6 Å thick, with its lowest 57% of atoms held and Al outermost. In rev-vdW-DF2 its surface energy is 26% above that of the lowest face that was tried, (110), at chemical potentials midway between those of the film's equilibria with its two neighbouring solids. In rev-vdW-DF2's tests of this slab with Cl, CO and an adatom, a finer k-mesh than the energies' moved an energy of adsorption by up to 0.02 eV (1.4%), a wider cell (where the site was the same) by 0.007 eV (0.4%), and more held layers by 0.03 eV (1.9%), where the percentages are of those energies' mean size.", "method": "Plane-wave PAW DFT. rev-vdW-DF2 made the structures and vibrations, from starts that learned potentials proposed, and r²SCAN+rVV10, optB88-vdW and RPBE are single points on those structures. optB88-vdW is close kin to rev-vdW-DF2, so their agreement shows little, and RPBE has no dispersion, so it binds large fragments too weakly. A star marks what is adsorbed. Each fragment is alone in its cell on a clean face, where a film that grows is crowded and rough. Energies are electronic, with no zero-point energy unless they say so. The slab is Al72Ni54, with its lowest 72 atoms held, in a cell of 1.49 nm² by 27.5 Å, with a dipole correction. Its k-mesh is 2×2 shifted for structures and 3×3 shifted for energies, which are extrapolated from a Gaussian smearing of 0.2 eV. Each energy had a search for lower electronic states. rev-vdW-DF2's also tested for a magnet, and the other methods have spin only where it found one. Free molecules and solids were relaxed in rev-vdW-DF2 too, in cells and meshes of their own, and each method has one cutoff for them and the slab. Atoms count as bonded within 1.22 times the sum of their covalent radii plus 0.1 Å, and hollows of different stacking aren't told apart. Wavenumbers are with the slab held still, so by the reduced mass the stretch of a bond to one of its atoms is too low, by up to about half where that atom is much the lighter.", "search": "The learned potential PET-MAD relaxed 112 starts, which were made by docking it at random sites. It then tried 96 changes to the lowest. Another learned potential relaxed 144 more starts. DFT relaxed 4 of the proposed structures.", "known_errors": ["Against 9 binding energies of H, O and small molecules on Ru, Rh and Ir, derived from measurements, the mean absolute error was 0.33 eV (29% of the mean size) in rev-vdW-DF2, 0.49 (43%) in r²SCAN+rVV10, 0.33 (29%) in optB88-vdW and 0.29 (25%) in RPBE. In rev-vdW-DF2, all of them were too strong. RPBE's error is mostly that of NH₃ and two alkanes, which it binds too weakly or not at all. In rev-vdW-DF2, 7 differences between them of over 0.2 eV (0.61 on average) were 25% off, and 100% had the right sign. So rev-vdW-DF2 missed our pass mark (0.2 eV and 25%, with differences under 50% off and 85% right in sign). Trends between faces are barely tested. No measured case had a halogen, a precursor or a large ligand, or was on Mo or a compound.", "In all 26 whole reactions that were checked against tabulated enthalpies (of metal halides, carbonyls and RuO₄), all four methods put the way from the gaseous precursor to the film too far uphill, by a mean 1.6 to 1.9 eV a molecule (47% to 57% of the mean size). Their spread doesn't show this error, and how it's shared among the steps is unknown.", "A random 75 early fragments were searched again, about three times as hard and from another seed. In rev-vdW-DF2 that found a state over 0.1 eV lower (3% of a mean formation energy) in 6 of them, by at most 0.8 eV. The larger ones among them had had about 50 to 65 starts on PET-MAD, where later ones have 112."], "first_starts_that_became_something_else_on_PET-MAD": {"Al(acac)* + C2H5*": 3, "Al(cyclo[C(CH3)(O)C(CH3)(O)CH])(C2H5)*": 2, "AlO2(C2H5)* + CH3CCHCCH3*": 1}, "formation_energy_eV": {"reaction": "Al(solid) + 7 CH4(g) + 2 H2O(g) → Al(C2H5)(acac)* + 10 H2(g)", "rev-vdW-DF2": 1.85, "r²SCAN+rVV10": 2.32, "optB88-vdW": 1.32, "RPBE": 4.85, "range": "3.53 eV, 137% of their mean size (1.00 eV without RPBE)", "signs": "agree"}, "in_rev-vdW-DF2": {"bonded": "C to 1 Al (×2); O to 1 Al (×2)", "bonds_to_the_slab_Å": {"C13–Al(s)": [2.07], "O14–Al(s)": [1.83], "C17–Al(s)": [2.07], "O22–Al(s)": [1.82]}, "own_bonds_Å": {"Al1–C2": 1.96, "C2–C5": 1.54, "Al1–C13": 2.48, "C9–C13": 1.51, "Al1–O14": 1.85, "C13–O14": 1.59, "Al1–C15": 2.01, "C13–C15": 1.52, "Al1–C17": 2.48, "C15–C17": 1.52, "C17–C18": 1.51, "Al1–O22": 1.85, "C17–O22": 1.59}, "bader_charge_e": -2.39, "bader_charges_e": {"Al1": 2.32, "C2": -0.68, "C5": 0.03, "C9": 0.02, "C13": -0.29, "O14": -1.41, "C15": -0.55, "C17": -0.29, "C18": 0.02, "O22": -1.4}, "work_function_eV": {"clean": 4.24, "with_it": 3.98}, "largest_move_of_a_slab_atom_Å": 0.13, "poses_and_their_eV_above_it_on_the_structures_mesh": [["C to 1 Al (×2); O to 1 Al (×2)", 0.0], ["Al to 3 Al; O to 1 Al (×2); C to 1 Al", 0.12], ["Al to 3 Al; O to 1 Al (×2); C to 1 Al", 0.17]], "structure_Å": "Al1 0.00 0.00 2.93; C2 1.20 1.15 3.98; H3 1.13 2.17 3.55; H4 0.82 1.24 5.01; C5 2.67 0.68 3.99; H6 2.78 -0.32 4.43; H7 3.08 0.62 2.96; H8 3.32 1.37 4.55; C9 -3.34 0.17 2.90; H10 -4.13 -0.58 3.05; H11 -3.79 1.07 2.46; H12 -2.93 0.44 3.89; C13 -2.26 -0.41 2.00; O14 -1.23 0.79 1.79; C15 -1.41 -1.42 2.76; H16 -1.98 -1.98 3.51; C17 -0.40 -2.26 2.00; C18 0.18 -3.33 2.90; H19 -0.56 -4.13 3.05; H20 0.46 -2.92 3.89; H21 1.09 -3.79 2.46; O22 0.79 -1.22 1.78; Al(s) -2.88 -0.86 0.08; Al(s) -0.93 1.18 0.03; Al(s) -0.85 -2.89 0.08; Al(s) 1.18 -0.93 0.02"}, "run_times": ["a search for a fragment's poses with the learned potential PET-MAD (148 atoms): 1,345 s on 16 vCPUs (Intel Xeon).", "relaxations with a learned potential, and not DFT (148 atoms): 47 s on one shared H100.", "rev-vdW-DF2 relaxation of a slab, 5 runs (126 to 148 atoms): 69 to 1,122 s each on 16 vCPUs (AMD EPYC, Intel Xeon).", "rev-vdW-DF2 single point on a slab, with a search for lower electronic states, 3 runs (126 to 148 atoms): 41 to 1,235 s each on 16 vCPUs (AMD EPYC, Intel Xeon).", "r²SCAN+rVV10 single point on a slab, with a search for lower electronic states, 2 runs (126 to 148 atoms): 311 to 492 s each on 16 vCPUs (Intel Xeon).", "optB88-vdW single point on a slab, with a search for lower electronic states, 2 runs (126 to 148 atoms): 259 to 298 s each on 16 vCPUs (Intel Xeon).", "RPBE single point on a slab, with a search for lower electronic states, 2 runs (126 to 148 atoms): 96 to 196 s each on 16 vCPUs (Intel Xeon).", "rev-vdW-DF2 force constants of an adsorbate by finite differences in the DFT code, 4 runs (148 atoms): 901 to 1,453 s each on 16 vCPUs (AMD EPYC)."]}